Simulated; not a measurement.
{"formula": "Sr2CuF8", "space_group": "P-1", "property": "magnetocrystalline anisotropy and orbital moments", "method": {"name": "r²SCAN with spin–orbit coupling, by second variation with a local stand-in for r²SCAN's exchange–correlation kernel in the spins' response", "program": "dft", "known_error": "Our tests hardly cover such a crystal, and so don't give its error."}, "notes": ["These values belong to the calculated collinear order, which may well not be the real one, and another order would have others.", "Orbital moments are means over a site's atoms, within atomic spheres, in second variation, and positive where parallel to the atom's spin.", "The finest k-mesh has 600 points, with 91 empty bands and a smearing of 0.05 eV.", "The anisotropy is for 0 K, and includes the dipolar energy. We haven't tested the orbital moments against measurements.", "An element's sites are numbered as they come in the structure.", "The remaining notes are on the crystal's structure and ground state.", "Where the moments lie on non-metals, the gap in r²SCAN can be far narrower than a hybrid functional's.", "r²SCAN can choose the wrong magnetic order, or give one to a crystal that really has none."], "caution": "Some of these results are doubtful; see the notes after them.", "values": {"anisotropy_constant_MJ_per_m3": 0.019, "anisotropy_energy_meV_per_magnetic_atom": 0.0091, "easy_axis": "[1 0.37 −0.03]", "hard_axis": "[−0.23 −0.46 1]", "direction_is_clear_of_the_known_error": false, "spin_magnetisation_T": 0.08, "orbital_moments_μB": {"spins along [1 0.37 −0.03]": {"F3": 0.0}, "spins along [−0.55 1 0.03]": {"F3": 0.005}}}, "structure": {"cell": {"a": 4.546, "b": 4.897, "c": 7.328, "alpha": 71.6, "beta": 76.77, "gamma": 82.43}, "sites": [["Sr", "2i", 0.3426, 0.4345, 0.3074], ["Cu", "1a", 0, 0, 0], ["F", "2i", 0.2304, 0.694, 0.962], ["F", "2i", 0.1874, 0.3838, 0.6692], ["F", "2i", 0.3093, 0.9198, 0.5055], ["F", "2i", 0.7576, -0.0401, 0.8575]], "relaxed_in": "r²SCAN", "starting_structure": "a calculated one from the Alexandria database"}, "ground_state": {"method": "r²SCAN", "program": "dft", "energy_above_hull_meV_per_atom": 87, "magnetic_order": "ferromagnetic", "kind_of_order_is_decided_in_this_method": false}, "notes_on_the_results": {"notes": ["These values may be far off, even in sign, since it is an insulator in which F's moment isn't that of a d shell.", "Spin–orbit coupling is added to the collinear state by second variation. In r²SCAN the spin moments within atomic spheres are F3 0.47 μB. Without spin–orbit coupling, and on a rough k-mesh, the gap is about 1.2 eV.", "The easiest direction comes out as [1 0.37 −0.03]. Spins along [−0.55 1 0.03] cost 0.0091 meV per magnetic atom more, and along [−0.23 −0.46 1], the hardest, 0.0103. The barrier between the first two is K = 0.0193 MJ/m³. K is less than semilocal functionals usually miss by in an insulator, so which direction is easier isn't settled.", "In meV per magnetic atom, the energy along [−0.55 1 0.03] less that along [1 0.37 −0.03] is made of +0.0060 from spin–orbit coupling in second variation and +0.0030 from the dipolar fields of every atom's moment, an anion's too (without a sample's shape). Half the change in each element's spin–orbit energy is Sr +0.0001, Cu +0.0000, F +0.0060. That splits what two elements cause together equally between them, and would add up to the first part if second order were exact.", "The anisotropy field 2|K|/M would be 0.63 T and the hardness 2.01, but no field, magnetic hardness or energy product is given as a value, since K's sign isn't settled.", "The remaining notes are on the crystal's structure and ground state.", "The crystal's relaxation moved far from the starting structure.", "Started from a learned potential's guess instead, DFT relaxes the crystal into another form, with space group P-1 and 12.85 Å³ per atom, which is 63 meV per atom lower, and which the energy above the hull doesn't count.", "The magnetic order is undecided, since the lowest states are too close to rank with confidence.", "The gap depends on the order: in r²SCAN and on the same k-points, another state, with opposed spins and no net moment, has a gap that is 0.06 eV wider."]}, "run_times": {"this_property": ["r²SCAN single point with force-theorem magnetic anisotropy, 2 runs (11 atoms, 75 k-points, spin-polarised): 23 s and 80 s (600-point k-mesh for the non-self-consistent bands) on 16 vCPUs (Intel Xeon).", "pymatgen, Ewald sums of magnetic dipoles: 1 s on 4 vCPUs (AMD EPYC).", "Together these used 28 vCPU-minutes."]}}